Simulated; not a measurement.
{"guest": "As", "face": "CsCl-type RuSi(110)", "about": "As in place of Ru, from the face inwards. That bears on whether it gathers at the face of a growing film of RuSi, or is buried in it. The face was cut from the crystal with a = 2.93 Å, with Ru and Si outermost.", "method": "Plane-wave PAW DFT in VASP 6.6.1, with its usual datasets at 450 eV. rev-vdW-DF2 made the structures, from the proposals of the learned potential PET-MAD. RPBE, BEEF-vdW and r²SCAN+rVV10 are single points on those, with all lengths scaled to each one's own lattice. The face is an ideal one, in a small cell with no other defect, and energies are electronic unless they say otherwise. The slab is Ru36Si36, 10.4 Å thick with its lowest 24 atoms held, in a cell of 0.73 nm² by 23.9 Å. Its k-mesh is 3×3 for structures and 4×4 shifted for energies, which are extrapolated from a Gaussian smearing of 0.2 eV, and have a dipole correction. The slab's runs have no spin, and each state was tested for a magnet from one start in rev-vdW-DF2. Against rev-vdW-DF2's, lengths are +0.6% in RPBE, +0.3% in BEEF-vdW, -0.6% in r²SCAN+rVV10. The guest is counted from AsH3 less 3/2 H2, in the gas, and the atom that it replaces from solid Ru, which needn't be in equilibrium with this compound.", "search": "One Ru atom was replaced in each of 3 of its planes. At each site, PET-MAD relaxed 32 starts up to 1.5 Å off the site, and DFT the lowest one or two that stayed within 2.4 Å of it and left the other atoms on theirs. Any structure in which whole planes of the film had slid was set aside, even if lower, since these values are for the unfaulted film. The guest may be lower between the atoms, on top of the face, or where a neighbour has filled the site, none of which is sought here, and nor is any barrier.", "known_errors": ["Our check against measurements, mostly quoted ones, had only lone atoms in pure metals, with no halogen and only two on a lattice site. It added the interstitials' zero-point energies. For the deepest H's energy against the enthalpy of solution in the bulk, in 14 cases (H), rev-vdW-DF2 was off by a mean 0.11 eV (24% of their mean size), and by 21% in the changes between them, which met our mark. The first figure is 42% in RPBE, 52% in BEEF-vdW and 23% in r²SCAN+rVV10. For the face's state against the deepest, beside the enthalpy of segregation, in 15 cases (C, S, Si and H), rev-vdW-DF2 was off by a mean 0.29 eV (23% of their mean size), and by 56% in the changes between them, which missed our mark. The first figure is 25% in RPBE, 25% in BEEF-vdW and 30% in r²SCAN+rVV10. Those on a lattice site were off by 0.70 eV (50%) and 0.75 eV (79%), against measurements that we had marked beforehand as weak.", "In random samples, the differences between a case's states and tops moved by a mean 0.01 eV (1% of their mean size) and at most 0.10 eV, in 174 cases, with two more k-points each way in rev-vdW-DF2. Lone atoms' formation energies then moved by a mean 0.01 eV (1% of their mean size) and at most 0.14 eV, in 171 cases. The Bader charges' grid wasn't tested.", "Our DFT code, a second code with its own datasets, differed on the energies between states and tops by a mean 0.02 eV (1% of their mean size) and at most 0.14 eV, in 122 cases, and in r²SCAN+rVV10 by a mean 0.02 eV (1% of their mean size) and at most 0.15 eV, in 122 cases. It didn't repeat the formation energies.", "On lattice sites, a larger slab moved those differences in rev-vdW-DF2 by a mean 0.11 eV (13% of their mean size) and at most 0.53 eV, in 18 cases, and the formation energies by a mean 0.09 eV (5% of their mean size) and at most 0.59 eV, in 20 cases.", "Between the atoms, a larger slab moved those differences in rev-vdW-DF2 by a mean 0.08 eV (4% of their mean size) and at most 0.37 eV, in 9 cases, and the formation energies by a mean 0.05 eV (4% of their mean size) and at most 0.20 eV, in 9 cases.", "With three times the starts, on the same potential, 1 of 119 states and 1 of 15 tops were new or over 0.05 eV lower."], "sites": [{"site_under_the_outermost_atoms_Å": 0.2, "the_guest_lies": "beside or over the vacancy, rather than in it", "formation_energy_eV": {"rev-vdW-DF2": 0.45, "RPBE": 0.98, "BEEF-vdW": 0.75, "r²SCAN+rVV10": 0.87, "range": "0.53 eV, 70% of their mean size", "signs": "agree"}, "energy_over_that_at_4.2_Å_eV": {"rev-vdW-DF2": -3.0, "RPBE": -2.97, "BEEF-vdW": -2.96, "r²SCAN+rVV10": -3.56, "range": "0.60 eV, 19% of their mean size", "signs": "agree"}, "in_rev-vdW-DF2": {"move_off_the_site_Å": 2.18, "height_over_the_clean_face's_outermost_atoms_Å": 1.55, "nearest_neighbours_Å": {"Si": [2.37], "Ru": [2.42]}, "bader_charge_e": -0.21, "largest_move_of_a_film_atom_Å": 0.19, "it_and_its_neighbours_Å": "As 0.00 0.00 1.55; Si 1.63 0.77 0.01; Ru -1.08 1.41 -0.11"}}, {"site_under_the_outermost_atoms_Å": 2.2, "the_guest_lies": "in the site", "formation_energy_eV": {"rev-vdW-DF2": 2.69, "RPBE": 3.26, "BEEF-vdW": 3.01, "r²SCAN+rVV10": 3.57, "range": "0.88 eV, 28% of their mean size", "signs": "agree"}, "energy_over_that_at_4.2_Å_eV": {"rev-vdW-DF2": -0.76, "RPBE": -0.68, "BEEF-vdW": -0.69, "r²SCAN+rVV10": -0.86, "range": "0.18 eV, 24% of their mean size", "signs": "agree"}, "in_rev-vdW-DF2": {"move_off_the_site_Å": 0.43, "height_over_the_clean_face's_outermost_atoms_Å": -1.8, "nearest_neighbours_Å": {"Ru": [2.53, 2.54, 2.74], "Si": [2.62, 2.64, 2.68, 2.71, 2.78, 2.8, 2.88, 2.88]}, "bader_charge_e": -0.11, "largest_move_of_a_film_atom_Å": 0.54, "it_and_its_neighbours_Å": "As 0.00 0.00 -1.80; Ru -1.86 -0.56 -0.18; Ru 1.81 0.75 -0.18; Si -1.56 -2.09 -2.10; Si 2.55 -0.63 -2.10; Si 1.43 2.24 -2.11; Si -2.56 0.84 -2.11; Ru 0.92 -2.56 -2.16; Si 0.58 -1.59 0.41; Si 0.45 -1.26 -4.26; Si -0.64 1.75 0.40; Si -0.53 1.49 -4.21"}}, {"site_under_the_outermost_atoms_Å": 4.2, "the_guest_lies": "in the site", "formation_energy_eV": {"rev-vdW-DF2": 3.45, "RPBE": 3.94, "BEEF-vdW": 3.7, "r²SCAN+rVV10": 4.43, "range": "0.98 eV, 25% of their mean size", "signs": "agree"}, "in_rev-vdW-DF2": {"move_off_the_site_Å": 0.21, "height_over_the_clean_face's_outermost_atoms_Å": -4.03, "nearest_neighbours_Å": {"Si": [2.63, 2.63, 2.65, 2.65, 2.65, 2.66, 2.75, 2.75], "Ru": [2.72, 2.72, 2.92, 2.93, 3.09, 3.09]}, "bader_charge_e": -0.23, "largest_move_of_a_film_atom_Å": 0.24, "it_and_its_neighbours_Å": "As 0.00 0.00 -4.03; Si -1.50 -2.15 -4.20; Si 1.50 2.16 -4.20; Si 0.52 -1.47 -1.89; Si -0.52 1.47 -1.89; Si 2.55 -0.72 -4.20; Si -2.55 0.73 -4.20; Ru -1.89 -0.66 -2.19; Ru 1.89 0.67 -2.19; Si 0.50 -1.40 -6.34; Si -0.50 1.41 -6.34; Ru 0.98 -2.74 -4.21; Ru -0.98 2.75 -4.21; Ru -1.97 -0.69 -6.31; Ru 1.97 0.70 -6.31"}}], "doubts": ["Some of these results are doubtful; see the notes after them."], "notes_on_the_results": {"doubts": ["The state at 0.2 Å isn't the lowest that was found. A structure with the guest over 2.4 Å from the site lies 0.46 eV lower, in rev-vdW-DF2 on the structures' mesh, and such structures weren't sought for themselves.", "The state at 2.2 Å isn't the lowest that was found. A structure with one of the film's atoms moved by over 1.5 Å lies 0.74 eV lower, in rev-vdW-DF2 on the structures' mesh, and such structures weren't sought for themselves."]}, "run_times": ["rev-vdW-DF2 single points on a crystal at several volumes in VASP, 2 runs (2 atoms): 370 s each on 16 vCPUs (AMD EPYC).", "RPBE single points on a crystal at several volumes in VASP, 2 runs (2 atoms): 31 to 45 s each on 16 vCPUs (AMD EPYC).", "BEEF-vdW single points on a crystal at several volumes in VASP, 2 runs (2 atoms): 384 to 431 s each on 16 vCPUs (AMD EPYC).", "r²SCAN+rVV10 single points on a crystal at several volumes in VASP, 2 runs (2 atoms): 89 to 132 s each on 16 vCPUs (AMD EPYC).", "a search with the learned potential PET-MAD, 4 runs (72 atoms): 60 to 102 s each on 16 vCPUs (AMD EPYC).", "rev-vdW-DF2 relaxation of a slab in VASP, with the learned potential PET-MAD choosing the steps, 8 runs (72 atoms): 752 to 2,407 s each on 16 vCPUs (AMD EPYC, Intel Xeon).", "rev-vdW-DF2 single point on a slab in VASP, with Bader's charges by critic2, 4 runs (72 atoms): 650 to 696 s each on 16 vCPUs (AMD EPYC, Intel Xeon).", "RPBE, BEEF-vdW and r²SCAN+rVV10 single points on a slab in VASP, 4 runs (72 atoms): 2,180 to 3,787 s each on 16 vCPUs (AMD EPYC).", "rev-vdW-DF2 test for spin in VASP, 4 runs (72 atoms): 2,025 to 4,299 s each on 16 vCPUs (AMD EPYC, Intel Xeon).", "rev-vdW-DF2 relaxation of a molecule, and its single points in four functionals, in VASP, 2 runs (2 to 4 atoms): 132 to 254 s each on 16 vCPUs (AMD EPYC)."]}